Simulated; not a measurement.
{"reaction": "GaF3(C2H4) → GaF3 + C2H4", "what": "Loss of C2H4 from (ethylene)trifluorogallium as a neutral molecule, in the gas", "ligands": {"C2H4": "ethylene"}, "about": "Each species is calculated as one uncharged molecule in vacuum, in its lowest form found, whatever its form in a real solid, liquid or vapour. Molecules are chosen to fill series, and some have never been made.", "series": ["Loss of C2H4 from MF3(C2H4) as a neutral molecule, in the gas", "Loss of L from GaF3L as a neutral molecule, in the gas", "Loss of C2H4 from Ga(C2H4)Z3 as a neutral molecule, in the gas"], "method": {"program": "The DFT code, in Gaussian basis sets, with all electrons and scalar relativity (X2C).", "structures": "Shapes, conformers and spins were searched with the learned potential OrbMol-v2. The lowest few of each spin were then relaxed in PBE0-D3(BJ), which also gave the harmonic vibrations. That used x2c-TZVPPall on C and H, and the energies' basis on other atoms.", "energies": "Single points on those structures, each with a search for lower electronic states, in x2c-TZVPPall (quadruple zeta from K on) with added diffuse functions, and with no counterpoise correction. Open shells are unrestricted, and so is a singlet where that lowers it. Each species has the spin that is lowest in ωB97M-V, which is the main method. ωB97M(2) is a double hybrid.", "CCSD(T)": "On restricted Hartree–Fock orbitals, in x2c-TZVPPall, plus MP2's change on going to x2c-QZVPPall with added diffuse functions. Hf to Hg instead have cc-pwCVTZ-PP and cc-pwCVQZ-PP, with core potentials. The valence is correlated, with any shells just under it, and the rest is frozen. It isn't extrapolated to a complete basis.", "thermal_terms": "An ideal gas at 1 bar, of rigid rotors with PBE0-D3(BJ)'s unscaled harmonic vibrations. The entropy of modes under about 100 cm⁻¹ is damped by Grimme's formula. Only one conformer counts, so entropies and free energies of floppy molecules are rough. All the methods share these terms, and the spin–orbit shift.", "charges_and_bond_orders": "Intrinsic charges and spin populations come from the DFT code's own form of intrinsic atomic orbitals, and bond orders are Wiberg–Mayer indices in similar orbitals.", "spin_orbit_coupling": "Only degenerate radicals' first-order lowering is counted, from their PBE0 orbitals, or for a free atom from the DFT code's built-in PBE atom."}, "check_against_measurements": "On 25 measured binding enthalpies of neutral ligands (mostly CO on transition metals, and amines and ethers on group 13), ωB97M-V is off by a mean of 13 kJ/mol (12%), and misses the marks that were set beforehand. Its changes between like molecules are 52% off, and 23 of the 27 clear ones have the right sign. The other methods' mean errors are PBE0-D3(BJ) 14% (a miss), r²SCAN-D4 17% (a miss), ωB97M(2) 27% (a miss), CCSD(T) 9.9% on 18. CCSD(T)'s leaves out 2 cases with a free Cu atom or opposed spins, withheld by a rule made after this check showed that such values can be far off.", "check_of_the_search": "Of 139 random reactions that were searched again, with 2.5 times the effort and other random starts, 0 of 263 species and 2 of 32 saddles came out over 4 kJ/mol lower. The largest fall in a barrier was 41 kJ/mol (13%). The reaction enthalpies moved by a mean of 0.1 kJ/mol (0.04%). That leaves out 1 whose repeat hadn't ended.", "products_less_reactants": {"enthalpy_at_298_K_kJ_per_mol": {"ωB97M-V": 67.9, "PBE0-D3(BJ)": 67.6, "r²SCAN-D4": 73.1, "ωB97M(2)": 66.8, "CCSD(T)": 65.8}, "agreement": "The 5 values agree on its sign. They span 7 kJ/mol, or 11% of ωB97M-V's.", "its_parts_kJ_per_mol": {"ωB97M-V electronic energy": 74.1, "spin–orbit shift": 0.0, "PBE0-D3(BJ) zero-point energy": -6.0, "heating to 298 K": -0.1}, "PBE0-D3(BJ)_entropy_at_298_K_J_per_mol_K": 124, "ωB97M-V_Gibbs_energy_at_1_bar_kJ_per_mol": {"298 K": 31, "500 K": 5, "700 K": -21}, "D3(BJ)_dispersion's_part_of_PBE0's_value_kJ_per_mol": 7.6}, "the_broken_bond_in_PBE0-D3(BJ)": {"ligand": "C2H4", "binds": "by 2 of its 2 possible donor atoms", "distances_Å": {"Ga–C": [2.474, 2.474]}, "sum_of_those_bonds'_orders": 0.33, "ligand's_intrinsic_charge_e": 0.21, "ligand's_Bader_charge_e": 0.16, "electronic_energy_to_part_the_unrelaxed_fragments_kJ_per_mol": 95, "their_relaxation_afterwards_kJ_per_mol": {"the rest": -20, "the ligand": -1}}, "ceilings_on_the_rate": {"method": "A rough ceiling, as no path was searched: the equilibrium constant, times the rate at which the two products would rejoin if every collision of hard spheres 5 Å across did so, and at most kT/h. A barrier to rejoining, a change of spin or the need to line up makes the real rate lower, perhaps by powers of ten. It's the forward rate alone, in the high-pressure limit, so a small molecule at a reactor's pressure can be far slower, and a surface far faster. The rates aren't checked against measurements, and an error of 10 kJ/mol changes one 8-fold at 300 °C. The methods share their entropies, whose error can be tenfold too, and isn't in the spread.", "200 °C": {"log10_of_the_rate_per_s": {"ωB97M-V": 9.0, "PBE0-D3(BJ)": 9.0, "r²SCAN-D4": 8.4, "ωB97M(2)": 9.1, "CCSD(T)": 9.2}, "spread_across_methods_in_powers_of_ten": 0.8, "in_ωB97M-V": {"set_by": "the products' parting", "ΔH_kJ_per_mol": 65, "log10_of_the_prefactor_of_exp(−ΔH/RT)_per_s": 16.2}}, "300 °C": {"log10_of_the_rate_per_s": {"ωB97M-V": 10.3, "PBE0-D3(BJ)": 10.3, "r²SCAN-D4": 9.8, "ωB97M(2)": 10.4, "CCSD(T)": 10.5}, "spread_across_methods_in_powers_of_ten": 0.7, "in_ωB97M-V": {"set_by": "the products' parting", "ΔH_kJ_per_mol": 64, "log10_of_the_prefactor_of_exp(−ΔH/RT)_per_s": 16.1}}, "400 °C": {"log10_of_the_rate_per_s": {"ωB97M-V": 11.2, "PBE0-D3(BJ)": 11.2, "r²SCAN-D4": 10.8, "ωB97M(2)": 11.3, "CCSD(T)": 11.3}, "spread_across_methods_in_powers_of_ten": 0.6, "in_ωB97M-V": {"set_by": "the products' parting", "ΔH_kJ_per_mol": 62, "log10_of_the_prefactor_of_exp(−ΔH/RT)_per_s": 16.0}}}, "species": [{"species": "GaF3(C2H4)", "name": "(ethylene)trifluorogallium", "formula": "C2H4F3Ga", "spin": "singlet", "starts_relaxed": {"by the learned potential": 40, "by DFT, until clearly higher": 1}, "in_PBE0-D3(BJ)": {"bonds_to_the_centre": [{"ligand": "F", "count": 3, "distances_Å": {"Ga–F": 1.74}, "bond_order": 0.68, "relaxed_force_constant_N_per_m": 410, "ligand's_intrinsic_charge_e": -0.57}, {"ligand": "C2H4", "count": 1, "binds": "by 2 of its 2 possible donor atoms", "distances_Å": {"Ga–C": [2.474, 2.474]}, "sum_of_those_bonds'_orders": 0.33, "ligand's_intrinsic_charge_e": 0.21}], "angles_degrees": {"C2H4–Ga–F": [96, 101], "F–Ga–F": [117, 118]}, "centre's_charge_e": {"intrinsic": 1.49, "Bader": 2.02}, "dipole_moment_D": 4.57, "highest_filled_level_eV": -9.98, "orbital_gap_eV": 7.89, "zero_point_energy_kJ_per_mol": 156.7, "entropy_at_298_K_J_per_mol_K": 387, "strongest_harmonic_infrared_bands_[cm⁻¹,km/mol]": [[182, 40], [199, 51], [213, 66], [710, 202], [1062, 116]], "atoms_Å": "Ga 0.000 0.000 0.000; F -1.285 -0.099 -1.168; F -0.436 0.085 1.681; F 1.460 0.817 -0.474; C 0.246 -2.442 0.314; C 1.099 -2.114 -0.666; H -0.792 -2.675 0.101; H 0.566 -2.510 1.347; H 0.776 -2.072 -1.701; H 2.142 -1.902 -0.465"}}, {"species": "GaF3", "name": "gallium trifluoride", "formula": "F3Ga", "spin": "singlet", "starts_relaxed": {"by the learned potential": 16, "by DFT, until clearly higher": 3}, "in_PBE0-D3(BJ)": {"bonds_to_the_centre": [{"ligand": "F", "count": 3, "distances_Å": {"Ga–F": 1.715}, "bond_order": 0.74, "relaxed_force_constant_N_per_m": 473, "ligand's_intrinsic_charge_e": -0.54}], "angles_degrees": {"F–Ga–F": [120]}, "centre's_charge_e": {"intrinsic": 1.61, "Bader": 2.08}, "dipole_moment_D": 0.01, "highest_filled_level_eV": -11.87, "orbital_gap_eV": 9.35, "zero_point_energy_kJ_per_mol": 16.5, "entropy_at_298_K_J_per_mol_K": 292, "strongest_harmonic_infrared_bands_[cm⁻¹,km/mol]": [[185, 59], [200, 58], [757, 224]], "atoms_Å": "Ga 0.000 0.000 0.000; F 0.340 1.024 -1.333; F 1.216 -0.320 1.166; F -1.557 -0.701 0.165"}}, {"species": "C2H4", "name": "ethylene", "formula": "C2H4", "smiles": "C=C", "spin": "singlet"}], "run_times": ["search over shapes, conformers and spins, with the learned potential OrbMol-v2, 3 runs (4 to 10 atoms): 14 to 81 s each on 4 vCPUs (AMD EPYC).", "PBE0-D3(BJ) relaxations and vibrations, in the DFT code, 3 runs (4 to 10 atoms): 10 to 104 s each on 4 vCPUs (AMD EPYC).", "single points in four functionals, with PBE0's charges and bond orders, in the DFT code, 3 runs (4 to 10 atoms): 14 to 86 s each on 4 vCPUs (AMD EPYC).", "CCSD(T) in a triple-zeta basis, and MP2 in a quadruple-zeta one, in the DFT code (10 atoms): 41 s on 16 vCPUs (AMD EPYC).", "CCSD(T) in a triple-zeta basis, and MP2 in a quadruple-zeta one, in the DFT code (4 atoms): 7 s on 8 vCPUs (AMD EPYC).", "CCSD(T) in a triple-zeta basis, and MP2 in a quadruple-zeta one, in the DFT code (6 atoms): 5 s on 4 vCPUs (AMD EPYC).", "PBE0-D3(BJ) single points of the two unrelaxed fragments, in the DFT code (4 atoms): 6 s on 4 vCPUs (AMD EPYC)."]}